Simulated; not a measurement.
{"formula": "Y3ThRu4", "space_group": "R-3m", "property": "optical response and colour of a metal", "method": {"name": "r²SCAN", "program": "dft", "known_error": "In our tests on 21 metals, its reflectance near 633 nm missed the measured one by 4 percentage points in the median, but by 19 to 28 in copper, TiN and AuAl₂, and in an earlier test by 38 in VN."}, "notes": ["The spectrum is that of independent particles, without local fields or spin–orbit coupling. The free electrons' damping isn't calculated, but taken as 0.1 eV. The transitions between bands are smeared by 0.1 eV, and their lifetimes, which would smooth peaks and dips, are left out.", "A reflectance is a flat surface's at normal incidence, and the colour is that of its mirror reflection in daylight. They and ε are means over polarisations. The film is free-standing and has that mean ε, and the sunlight is AM1.5G. The sphere is far smaller than the wavelength, and a value for a range is a mean over photon energy. The dip is the lowest clear local minimum from 390 to 750 nm, and its place is only rough.", "The lowest plasmon is taken as the first energy at which ε₁ rises through zero with an ε₂ under 2, or under 5 if that zero is sharp. The strongest peak of energy loss can lie far higher. Over 8 eV ε₁ often grazes zero, so the plasmon can be many eV wide, and another zero could have counted. Its energy hasn't been tested against measurement."], "values": {"unscreened_plasma_energy_of_free_electrons_eV": 4.34, "polarisation_of_plasmon_and_onset": "none, as they are those of the mean ε", "lowest_plasmon_eV": 11.81, "interband_onset_eV": null, "reflectance_percent": {"450 nm": 43, "550 nm": 45, "633 nm": 51, "650 nm": 51}, "permittivity_at_633_nm": {"ε1": -0.77, "ε2": 16}, "dip_in_reflectance": {"wavelength_nm": 480, "reflectance_percent": 42}, "interband_ε2": {"0.5 eV": 72, "0.75 eV": 72, "1 eV": 39, "1.25 eV": 26, "1.5 eV": 18, "2 eV": 15, "3 eV": 14, "5 eV": 11}, "plasmonic_quality_−ε1/ε2_at_633_nm": 0.05, "colour_CIELAB": {"L*": 73, "a*": 4, "b*": 4, "C*": 6}, "sunlight_absorbed_by_an_opaque_piece_percent": 42, "daylight_through_a_10_nm_film_percent": 32, "width_of_hyperbolic_range_eV": 0.0, "absorption_of_a_small_sphere_in_water_um2_per_um3": {"400 to 700 nm": 15, "700 to 1350 nm": 6.1}, "mean_interband_ε2_from_800_to_2500_nm": 46}, "structure": {"cell": {"a": 4.863, "c": 23.539}, "sites": [["Y", "3a", 0, 0, 0], ["Y", "6c", 0, 0, 0.2537], ["Th", "3b", 0, 0, 0.5], ["Ru", "6c", 0, 0, 0.1271], ["Ru", "6c", 0, 0, 0.3786]], "relaxed_in": "r²SCAN", "starting_structure": "a calculated one from the Alexandria database"}, "ground_state": {"method": "r²SCAN", "program": "dft", "energy_above_hull_meV_per_atom": 0, "magnetic_order": "none"}, "notes_on_the_results": {"notes": ["The free electrons' plasma energy is 4.34 eV (4.4 across c and 4.3 along c). The mean ε₁ first rises through zero at 2.10 eV, but with an ε₂ of 14 that is too damped to count as a plasmon. The lowest zero that is sharp, or has little loss, is the plasmon at 11.81 eV.", "Up to 8 eV, the mean ε₂ of the transitions between bands has a local peak of 19 at 3.8 eV. It is already over 1 at 0.3 eV, the lowest energy that is looked at, so no onset is given. A clear window, in which it stays under 1 just above the plasmon, is looked for only where the plasmon lies under 5 eV.", "At 633 nm, depending on the polarisation, it reflects 49% across c and 54% along c, a contrast of 5 points.", "The absorption of a small sphere of it in water has no strong, clear peak between 0.5 and 5 eV, but rises to 48 μm² per μm³ by 5 eV. The sphere's plasmon needs ε₁ near −3.5 and a small ε₂.", "From 1.96 eV to 2.21 eV, ε₁ is negative for one polarisation and positive for another, and that is the widest of several such stretches. But to count as hyperbolic it has to be larger in size than ε₂ in both, and no such range is 0.05 eV wide. Within that stretch it comes nearest at 2.14 eV, where ε is 1.4 + 14i across c and −1.4 + 13i along c."]}, "run_times": {"this_property": ["r²SCAN single point with independent-particle optics (8 atoms, 392 k-points, 150 bands, k·p interpolation between the k-points): 3.6 min on 4 vCPUs (Intel Xeon)."]}}